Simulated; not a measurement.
{"property": "hyperfine couplings of a paramagnetic defect, as ESR and ENDOR would see them", "host": "SiGe, ordered as zinc blende (the real alloy is random)", "formula": "SiGe", "defect": "Re on a site of Si", "symbol": "Re_Si", "charge": 1, "spin_S": "1", "method": "Every coupling is calculated by DFT, and not measured, in the plane-wave PAW program VASP 6.6.1 (a patched build), with the tensors as in Szász, Hornos, Marsman and Gali (Phys. Rev. B 88, 075202). Each is under its method's name: the screened hybrid HSE06; DD-PBE0, an unscreened hybrid with a share of 1/ε∞ = 0.081 of exact exchange (with ε∞ from HSE06 in our DFT code); the meta-GGA r²SCAN; or the GGA PBEsol. With less exact exchange a trapped carrier tends to spread further. The cell has 216 sites, on r²SCAN's lattice from our DFT code, with the Γ point alone, a cutoff of 400 eV and the PAW files Ge_GW, Re_pv and Si_GW. The starting structure and the spin came from an earlier search over sites, shapes and spins, in r²SCAN and HSE06 in our DFT code. HSE06 relaxed it at that spin, aiming at forces under 0.05 eV/Å. Each method was then made self-consistent at that one structure and spin, from HSE06's orbitals. To show the one k-point's error, which is probably smaller in the hybrids, PBEsol was also run on a 2×2×2 Monkhorst–Pack mesh. The contact term includes VASP's perturbative term for the core's polarisation at Re, which VASP finds with a GGA's potential in every method. It leaves out the frozen core's polarisation at Ge and Si. No quadrupole coupling is given for Re and Ge, as the field gradient there depends too much on the PAW file or on spin–orbit coupling. No zero-field splitting is given, since this method can't give one for spins on heavier atoms or on separate anions. The calculation is scalar-relativistic, with no spin–orbit coupling, and so has no g shift and no orbital term. It has no vibrations either. Nuclear spins, moments and abundances are from EasySpin's table, after Stone (IAEA INDC(NDS)-0658 and 0650).", "lab_check": "For transition-metal guests' own nuclei, the method missed its check against 28 measured couplings: HSE06's median error in a coupling's size was 39%, with 8 within 30%. DD-PBE0's was 39%, r²SCAN's 51% and PBEsol's 48%. Even the 16 d³ and d⁵ ions of V to Fe, which have little orbital moment, were all too small in size in HSE06, by 30 to 57%. The 5 d⁷ and d⁸ ions of Co, Ni and Cu, whose orbital term is left out, were all too large, by 15 to 216%. For nuclei other than transition-metal guests' own, the method passed its check against 73 measured couplings of 45 centres: HSE06's median error in a coupling's size was 7%, with 65 within 30%. DD-PBE0's was 7%, r²SCAN's 10% and PBEsol's 19%. HSE06's median error in 16 measured quadrupole couplings' sizes was 8%, and 58 of 71 centres had the point group of their source's model. Signs weren't checked, and many of the measured values were read from abstracts or from others' tables. Another 8 measured centres have no finished calculation.", "known_error": "In tests in HSE06 on a few centres, the largest coupling of the atom with the most spin changed by up to 7% in a cell twice as large (5 centres, in SiC, AlN, Si₃N₄ and HfO₂), by up to 3% with a higher cutoff and finer grids (9 centres), and by under 1% when relaxed further (10). In the first two of those tests, weaker couplings changed by up to 11% and 6%. All of those were at the Γ point. For five more centres in smaller cells of InGaZnO₄, In₂O₃ and ZnO, three of them at a mean-value point, the higher cutoff and finer grids changed none by over 4%. In narrower gaps the spin reaches further, and the errors are larger: for Se⁺ in Si, in PBEsol, 512 sites on a mesh changed the nearest Si's coupling by about 20%, and a weaker one by over a factor of two. Each PAW file was tested on a few small radicals or free ions, against all-electron X2C in PySCF in the same functional, with the coupling's operator by our own code. Each isotope below has VASP's error in a for the worst test with s-like spin, and for the worst with pure p or d spin, whose a comes from polarisation alone, where there was such a test. Those errors are percentages of the all-electron HSE06 value, and a positive one lies on the side away from zero. With p or d spin, much of r²SCAN's and PBEsol's difference from HSE06 in a is this error in the core's treatment, so b and the atoms' spins compare the functionals more fairly. The field gradients weren't tested in that way. Quadrupole couplings of B, Zn, Ga, Ge and In may be somewhat off. Searching 47 defects again, with three times the random moves, found a state that was over 0.1 eV lower at 5 of their 154 stable charges (3%), all in oxides.", "definitions": "Couplings are for H = S·A·I, with the state's whole spin S, and include the sign of the isotope's magnetic moment. The isotropic part a is the contact term. The axial part b is half of the dipolar principal value of largest size, so an axial tensor has a + 2b along its axis and a − b across it. At g = 2, 28.0 MHz splits a line by 1 mT. Vzz is the electric field gradient's principal value of largest size, and η is |Vxx − Vyy|/|Vzz|. In the methods other than HSE06, b and Vzz are from the principal values whose axes lie nearest to HSE06's. An atom's spin is the net spin, in electrons, of all the space that is nearer to it than to any other atom, so a vacancy's is shared among its neighbours. The parts by angular momentum are those within its PAW sphere, which misses much of a diffuse orbital and can take in some of a neighbour's. Places are in Å from the defect's middle. They and the axes are in the Cartesian frame of the primitive cell below. A small v is a vacancy.", "notes": ["In PBEsol most of the spin has spread or moved to other atoms than HSE06's, as when the level falls in a band, so the values there aren't of the same state.", "In HSE06 the spin has clearly less symmetry than the point group given, so the values there are means over unlike nuclei or directions.", "In PBEsol a level is partly filled, or a filled one lies above an empty one, so there the state isn't a gapped ground state at this spin.", "Spin lies in the d shell of Re. Except in high-spin d⁵ and octahedral d³, the missing orbital term can change its couplings by up to a factor of three, or even their sign.", "No a is given for Re. ", "Re's b may be too large, through its PAW file."], "structure_in_HSE06": {"in_words": "One Re lies on a 4-fold site of Si, with 4 Ge at 2.46 Å.", "atoms_as_element_x_y_z_spin": ["Re 0.00 0.00 0.00 1.90", "Ge 1.42 -1.42 1.42 -0.02", "Ge -1.41 -1.44 -1.41 -0.02", "Ge -1.41 1.41 1.44 -0.02", "Ge 1.44 1.41 -1.41 -0.02"]}, "spin_on_all_atoms_by_element": {"HSE06": {"Ge": -0.1, "Re": 1.9, "Si": 0.2}, "DD-PBE0": {"Ge": 0.05, "Re": 1.66, "Si": 0.3}, "r²SCAN": {"Ge": -0.04, "Re": 1.74, "Si": 0.29}, "PBEsol": {"Ge": 0.55, "Re": 0.8, "Si": 0.65}, "PBEsol on the mesh": {"Ge": 0.32, "Re": 1.17, "Si": 0.51}}, "isotopes": {"¹⁸⁷Re": {"I": "5/2", "γ/2π_MHz/T": 9.817, "Q_barn": 2.07, "natural_abundance_percent": 62.6, "tests_on_radicals": {"with pure d spin": {"all_electron_a_in_HSE06_MHz": -1908, "VASP's_error_percent": {"HSE06": -3, "r²SCAN": 2, "PBEsol": 18}}}}, "²⁹Si": {"I": "1/2", "γ/2π_MHz/T": -8.465, "natural_abundance_percent": 4.6832, "tests_on_radicals": {"with s-like spin": {"all_electron_a_in_HSE06_MHz": -416, "VASP's_error_percent": {"HSE06": 1, "r²SCAN": -5, "PBEsol": 2}}, "with pure p spin": {"all_electron_a_in_HSE06_MHz": -145, "VASP's_error_percent": {"HSE06": 3, "r²SCAN": -15, "PBEsol": 8}}, "VASP's_error_in_b_in_HSE06_percent": -1}}, "⁷³Ge": {"I": "9/2", "γ/2π_MHz/T": -1.49, "Q_barn": -0.19, "natural_abundance_percent": 7.73, "tests_on_radicals": {"with s-like spin": {"all_electron_a_in_HSE06_MHz": -209, "VASP's_error_percent": {"HSE06": 1, "r²SCAN": -2, "PBEsol": 1}}, "with pure p spin": {"all_electron_a_in_HSE06_MHz": -60.2, "VASP's_error_percent": {"HSE06": -3, "r²SCAN": -14, "PBEsol": 0}}, "VASP's_error_in_b_in_HSE06_percent": 1}}}, "about_the_shells": "No symmetry was imposed on the runs. The approximate point group has those of the crystal's operations that keep the nearby atoms within 0.07 Å (0.2 Å in a flexible network, if its bonds match), and the main spins and their couplings within 15%, in HSE06 or on a mesh if one was run. Spins and tensors are averaged over it, since the supercell and its k-point often have less symmetry than the defect. Where they split like nuclei by more than that, the group found is too low. A shell is the nuclei of one element that lie about as far from the defect's middle and whose principal values match within about 5% of the largest, by symmetry or by chance. Its values are their mean, and its place, neighbours and axis are those of one of them. Only the defect's own atoms, those with the most spin and the most strongly coupled are given, and none that lies nearly as close to the defect's image in the next cell. The values are for one frozen structure, whose spin can be gathered on fewer atoms than ESR finds. A real centre that hops or tunnels between like distortions shows their average, and one on another of the host's sites may differ.", "approximate_point_group": "Td", "shells": [{"nucleus": "¹⁸⁷Re", "count": 1, "role": "the defect's own and the one with the most spin in HSE06", "place_Å": "0.00 0.00 0.00", "neighbours": "4 Ge at 2.46 Å", "spin_on_each_atom": {"HSE06": 1.903, "DD-PBE0": 1.656, "r²SCAN": 1.743, "PBEsol": 0.804, "PBEsol on the mesh": 1.169}, "spin_in_its_sphere_in_HSE06": {"s": 0.031, "p": 0.005, "d": 1.662}, "axial_b_MHz": {"HSE06": 0.0, "DD-PBE0": 0.0, "r²SCAN": 0.0, "PBEsol": 0.0, "PBEsol on the mesh": 0.0}}, {"nucleus": "²⁹Si", "count": 12, "place_Å": "2.80 -2.80 -0.01", "from_the_nearest_atom_with_the_most_spin_Å": 3.96, "neighbours": "4 Ge at 2.40 to 2.41 Å", "spin_on_each_atom": {"HSE06": 0.018, "DD-PBE0": 0.023, "r²SCAN": 0.024, "PBEsol": 0.015, "PBEsol on the mesh": 0.021}, "spin_in_its_sphere_in_HSE06": {"s": 0.003, "p": 0.007}, "isotropic_a_MHz": {"HSE06": -13.3, "DD-PBE0": -13.6, "r²SCAN": -15.2, "PBEsol": -7.22, "PBEsol on the mesh": -10.9}, "axial_b_MHz": {"HSE06": -1.33, "DD-PBE0": -1.63, "r²SCAN": -1.65, "PBEsol": -0.74, "PBEsol on the mesh": -1.4}, "principal_values_in_HSE06_MHz": [-16.0, -12.0, -12.0], "axis_of_b_in_HSE06": "0.60 -0.60 -0.53"}, {"nucleus": "⁷³Ge", "count": 4, "place_Å": "1.44 1.41 -1.41", "from_the_nearest_atom_with_the_most_spin_Å": 2.46, "neighbours": "3 Si at 2.41 Å and 1 Re at 2.46 Å", "spin_on_each_atom": {"HSE06": -0.023, "DD-PBE0": -0.002, "r²SCAN": -0.016, "PBEsol": 0.006, "PBEsol on the mesh": 0.007}, "spin_in_its_sphere_in_HSE06": {"s": -0.008, "p": -0.045, "d": 0.012}, "isotropic_a_MHz": {"HSE06": 12.6, "DD-PBE0": 10.0, "r²SCAN": 9.99, "PBEsol": 5.12, "PBEsol on the mesh": 7.25}, "axial_b_MHz": {"HSE06": 1.15, "DD-PBE0": 0.73, "r²SCAN": 0.84, "PBEsol": 0.32, "PBEsol on the mesh": 0.52}, "principal_values_in_HSE06_MHz": [14.9, 11.4, 11.4], "axis_of_b_in_HSE06": "0.58 0.58 -0.58"}, {"nucleus": "²⁹Si", "count": 12, "place_Å": "0.02 -5.56 -5.54", "from_the_nearest_atom_with_the_most_spin_Å": 7.85, "neighbours": "4 Ge at 2.40 Å", "spin_on_each_atom": {"HSE06": 0.0, "DD-PBE0": 0.002, "r²SCAN": 0.002, "PBEsol": 0.005, "PBEsol on the mesh": 0.006}, "isotropic_a_MHz": {"HSE06": -0.53, "DD-PBE0": -0.67, "r²SCAN": -0.73, "PBEsol": -0.2, "PBEsol on the mesh": -0.47}, "axial_b_MHz": {"HSE06": 0.09, "DD-PBE0": 0.1, "r²SCAN": 0.1, "PBEsol": 0.09, "PBEsol on the mesh": 0.09}, "principal_values_in_HSE06_MHz": [-0.68, -0.55, -0.36], "axis_of_b_in_HSE06": "0.32 0.67 0.67"}], "agreement_between_methods": {"about": "Each is against HSE06. The overlap is 1 − Σ|s − s′|/Σ(|s| + |s′|) over all atoms, and is 1 where their spins are the same. The counts and the mean are over the shells above that have a principal value of 5 MHz or more in HSE06, and the mean is of the changes' sizes, in the principal value whose axis lies nearest to that of HSE06's largest.", "DD-PBE0": {"overlap_of_the_atoms'_spins": 0.89, "shells_with_the_same_sign_of_a": "2 of 2", "same_strongest_shell": true, "mean_change_in_the_largest_principal_value_percent": 14}, "r²SCAN": {"overlap_of_the_atoms'_spins": 0.93, "shells_with_the_same_sign_of_a": "2 of 2", "same_strongest_shell": true, "mean_change_in_the_largest_principal_value_percent": 19}, "PBEsol": {"overlap_of_the_atoms'_spins": 0.47, "shells_with_the_same_sign_of_a": "2 of 2", "same_strongest_shell": true, "mean_change_in_the_largest_principal_value_percent": 53}}, "host_crystal": {"space_group": "F-43m", "primitive_cell_Å": ["2.7734 -2.7734 0.0000", "-2.7734 0.0000 -2.7734", "2.7734 2.7734 0.0000"], "supercell_matrix": [[3, 6, 3], [3, 0, 3], [3, 0, -3]], "nearest_image_Å": 16.6}, "run_times": ["a rough start in PBEsol or PBEsol+U, an HSE06 relaxation, and the couplings in HSE06 and then in the three other methods, and in PBEsol on a mesh, in VASP (216 atoms): 14,275 s on 32 vCPUs (AMD EPYC)."]}